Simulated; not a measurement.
{"material": "ScCu on AlAs(001)", "family": "metallic compounds on III–V and II–VI semiconductors", "design": {"semiconductor": "AlAs", "face": "(001)", "contact": "ScCu"}, "name": "ScCu on AlAs(001)", "semiconductor": "AlAs", "semiconductor_face": "(001)", "contact": "ScCu", "contact_structure": "relaxed from COD 1523972", "contact_space_group": "Pm-3m", "spin": "none, so any magnetic order is left out", "terminating_element": null, "segregated_element": null, "method": "Periodic cells of alternating semiconductor and contact, each with two interfaces and its own orientation of the contact, which takes the strain. The learned potential PET-MAD chose each cell's endings and arrangement. Our DFT code then relaxed all but the semiconductor's middle in r²SCAN (PAW, 480 eV). A barrier joins r²SCAN's Fermi level to the bulk's HSE06 band edges through the electrostatic potential in that middle, with spin–orbit coupling in the valence edge. It and the interface energy are means of the cell's two interfaces. The interface energy is against the bulk semiconductor and the strained contact, whose strain energy is the learned potential's, at the chemical potentials given, which are in the middle of any range that is left free, and against the pure element for any added atoms. That with no reservoir has each cell at the potentials that favour it least, of those that the two crystals allow. A relaxation has settled once its forces are under 0.12 eV/Å and the next step promises under 0.03 eV, or once they are under 0.35 eV/Å and two steps have gained under 0.03 eV.", "check_against_measurements": {"summary": "This method failed its comparison with measurements on such contacts. Against 47 published barriers of cleanly laid contacts on III–V crystals, nearly all pure metals and two on an antimony-covered face, it was 0.30 eV off (root mean square), and 0.19 eV too low on average. The difference between two contacts on one crystal was 0.22 eV off, which is worse than the 0.17 eV of predicting none, though the difference between two semiconductors under one metal did beat that. These compounds, the ordered alloys and interface energies are unchecked. So these values are this method's, and aren't known to be a real contact's.", "properties": {}}, "notes": ["arsenic's chemical potential is against its layers as r²SCAN relaxed them, which lie much further apart than in grey arsenic", "every interface is clean and at 0 K; the search lets the outer 3 to 4 Å of each crystal mix, which for a reactive metal can take up most or all of the contact, as that may be only 11 Å thick", "the search is short and can miss the lowest arrangement, and the barriers have no image lowering or band bending", "the k-mesh is shifted to leave out the zone's centre, so states at a band's very edge aren't sampled; a negative barrier means that the Fermi level lies in the band, and its size is rough", "VASP supplied the band edges' small steps from the k-mesh to the true extrema, and the spin–orbit shift"], "caution": "Some of these results are doubtful; see the notes after them.", "electron_barrier_eV": 0.54, "hole_barrier_eV": 1.45, "hse06_band_gap_eV": 1.99, "interface_energy_J_per_m2": -0.16, "interface_energy_with_no_reservoir_J_per_m2": 0.38, "values_are": "means over the cells", "cells_without_a_result": 0, "barrier_standard_error_eV": 0.26, "barrier_standard_error_is": "from the difference between a cell's two interfaces", "chemical_potentials_against_the_elements_eV": {"Al": -0.63, "As": -0.63, "Sc": -0.29, "Cu": -0.29}, "cells": [{"contact_face": "(100)", "contact_strains_percent": [-2.0, -2.0], "area_angstrom2": 80.6, "formula": "Al40As46Cu32Sc41", "electron_barrier_eV": 0.59, "hole_barrier_eV": 1.41, "interface_energy_J_per_m2": -0.15, "rough_electron_barriers_at_the_semiconductors_upper_and_lower_faces_from_the_field_in_its_middle_eV": [0.86, 0.31], "k_mesh": [4, 4, 1], "largest_force_eV_per_angstrom": 0.053, "relaxation_settled": true, "thickest_mixed_layer_angstrom": 2.7, "contact_atoms": 73, "contact_atoms_over_3.6_angstrom_from_the_semiconductors": 46, "structure_from_the_learned_potential": {"lattice_angstrom": [[4.014, 8.028, 0.0], [-8.028, 4.014, 0.0], [-1.734, -1.238, 39.709]], "species": ["Cu", "Cu", "Cu", "Cu", "Cu", "Cu", "Cu", "Cu", "As", "Sc", "Sc", "Sc", "Sc", "Sc", "Sc", "Sc", "As", "As", "As", "As", "As", "Sc", "Al", "Al", "Al", "Al", "Al", "As", "As", "As", "As", "As", "Al", "Al", "Al", "Al", "Al", "As", "As", "As", "As", "As", "Al", "Al", "Al", "Al", "Al", "As", "As", "As", "As", "As", "Al", "Al", "Al", "Al", "Al", "As", "As", "As", "As", "As", "Al", "Al", "Al", "Al", "Al", "As", "As", "As", "As", "As", "Al", "Al", "Al", "Al", "Al", "As", "As", "As", "As", "As", "Al", "Al", "Al", "Al", "Al", "As", "As", "As", "As", "As", "Al", "Al", "Al", "Al", "Al", "Sc", "As", "As", "As", "As", "As", "Sc", "Sc", "Sc", "Sc", "Sc", "Sc", "Sc", "Sc", "Cu", "Cu", "Cu", "Cu", "Cu", "Cu", "Cu", "Cu", "Sc", "Sc", "Sc", "Sc", "Sc", "Sc", "Sc", "Sc", "Cu", "Cu", "Cu", "Cu", "Cu", "Cu", "Cu", "Cu", "Sc", "Sc", "Sc", "Sc", "Sc", "Sc", "Sc", "Sc", "Cu", "Cu", "Cu", "Cu", "Cu", "Cu", "Cu", "Cu", "Sc", "Sc", "Sc", "Sc", "Sc", "Sc", "Sc", "Sc"], "cartesian_positions_angstrom": [[-5.559, 3.796, -15.05], [1.16, 3.41, -15.066], [-2.399, 2.126, -14.945], [-2.961, 4.831, -14.921], [2.737, 6.726, -14.933], [-0.905, 9.22, -14.781], [-4.18, 8.201, -14.916], [0.137, 5.939, -14.824], [-0.501, 0.673, -13.472], [-3.114, 10.406, -13.407], [-5.97, 5.698, -13.223], [-3.922, 3.367, -12.867], [-0.862, 3.543, -13.246], [-2.334, 6.964, -13.158], [2.045, 4.798, -12.943], [1.019, 8.078, -13.07], [-1.111, 9.22, -12.102], [-0.1, 5.942, -11.665], [-3.921, 5.704, -11.381], [0.568, 2.707, -11.183], [-4.285, 9.632, -11.098], [-0.097, 0.204, -10.722], [-2.017, 2.533, -10.577], [-1.936, 5.956, -9.962], [-2.133, 9.79, -9.976], [-5.661, 6.147, -9.745], [1.69, 5.954, -9.848], [1.955, 8.215, -8.787], [-1.985, 3.971, -8.546], [-6.072, 3.93, -8.646], [-1.982, 7.925, -8.467], [-5.996, 8.082, -8.302], [3.94, 8.032, -7.171], [-4.014, 3.995, -7.157], [0.056, 8.064, -7.139], [-0.037, 3.975, -7.032], [-3.962, 8.055, -6.992], [0.003, 10.045, -5.712], [-4.024, 5.985, -5.7], [-4.006, 10.091, -5.682], [-0.016, 1.959, -5.686], [0.016, 6.044, -5.71], [2.007, 6.021, -4.257], [-2.007, 2.007, -4.257], [-2.007, 6.021, -4.257], [-2.007, 10.034, -4.257], [-6.021, 6.021, -4.257], [2.007, 8.028, -2.838], [-2.007, 4.014, -2.838], [-2.007, 8.028, -2.838], [-6.021, 4.014, -2.838], [2.007, 4.014, -2.838], [-4.014, 8.028, -1.419], [4.014, 8.028, -1.419], [0.0, 4.014, -1.419], [0.0, 8.028, -1.419], [-4.014, 4.014, -1.419], [-4.014, 10.034, 0.0], [0.0, 2.007, 0.0], [0.0, 6.021, 0.0], [-4.014, 2.007, 0.0], [-4.014, 6.021, 0.0], [-2.007, 6.021, 1.419], [-2.007, 10.034, 1.419], [-6.021, 6.021, 1.419], [2.007, 6.021, 1.419], [-2.007, 2.007, 1.419], [-2.007, 8.028, 2.838], [-6.021, 4.014, 2.838], [2.007, 4.014, 2.838], [2.007, 8.028, 2.838], [-2.007, 4.014, 2.838], [0.0, 4.014, 4.257], [0.0, 8.028, 4.257], [-4.014, 4.014, 4.257], [-4.014, 8.028, 4.257], [0.0, 0.0, 4.257], [0.054, 6.014, 5.683], [-4.023, 2.008, 5.695], [-3.972, 6.03, 5.679], [-4.034, 10.015, 5.726], [-0.06, 2.015, 5.659], [-6.046, 6.046, 6.981], [-2.009, 9.973, 7.112], [-1.933, 6.016, 7.102], [-2.038, 2.002, 7.142], [2.0, 6.048, 7.192], [-6.201, 4.055, 8.39], [-1.948, 4.004, 8.507], [-5.909, 7.96, 8.516], [-1.796, 8.016, 8.609], [1.91, 8.051, 8.634], [-4.152, 4.654, 9.435], [-3.825, 7.24, 9.701], [-0.074, 0.259, 9.921], [0.064, 8.054, 10.357], [1.416, 3.427, 10.785], [-1.822, 4.924, 10.985], [-0.757, 2.212, 11.4], [0.764, 5.768, 11.435], [-4.332, 3.983, 11.851], [-3.719, 10.802, 11.849], [-2.744, 7.419, 12.032], [-1.458, 9.728, 12.689], [-4.893, 8.728, 13.009], [-6.711, 4.954, 13.08], [2.139, 7.857, 12.849], [-2.57, 2.711, 13.418], [0.3, 3.826, 13.404], [-0.626, 6.786, 13.499], [-3.729, 5.718, 13.768], [-3.511, 10.716, 14.62], [-2.659, 8.117, 14.749], [0.102, 8.933, 14.916], [-4.889, 3.485, 14.839], [-1.588, 4.725, 15.026], [-5.831, 6.876, 15.043], [-0.59, 1.903, 15.08], [1.281, 5.668, 15.08], [-2.766, 2.833, 16.608], [2.303, 7.821, 16.242], [-6.678, 4.751, 16.489], [-1.772, 9.798, 16.601], [-0.768, 6.822, 16.631], [0.277, 3.812, 16.747], [-4.664, 8.812, 16.49], [-3.698, 5.81, 16.699], [-1.769, 4.816, 18.356], [-0.746, 1.661, 18.087], [-5.715, 6.788, 18.19], [-4.744, 3.805, 18.282], [0.371, 8.779, 18.117], [1.384, 5.926, 18.078], [-3.82, 10.872, 18.202], [-2.754, 7.774, 18.365], [-2.719, 2.734, 19.908], [2.291, 7.822, 19.851], [-6.78, 4.803, 19.894], [-1.724, 9.814, 19.83], [-0.652, 6.814, 19.907], [0.284, 3.788, 19.879], [-4.787, 8.841, 19.868], [-3.786, 5.785, 19.892], [-1.84, 4.86, 21.452], [-0.768, 1.611, 21.673], [-5.66, 6.714, 21.576], [-4.708, 3.911, 21.543], [0.506, 8.676, 21.683], [1.376, 6.036, 21.68], [-3.865, 10.923, 21.616], [-2.774, 7.704, 21.384], [-2.731, 2.83, 23.158], [2.346, 7.807, 23.616], [-6.67, 4.808, 23.286], [-1.676, 9.757, 22.916], [-0.804, 6.78, 23.186], [0.278, 3.851, 22.947], [-4.705, 8.773, 23.107], [-3.706, 5.833, 23.339]]}, "structure_relaxed_in_r2scan": {"lattice_angstrom": [[4.014, 8.028, 0.0], [-8.028, 4.014, 0.0], [-1.724, -1.25, 39.646]], "species": ["Cu", "Cu", "Cu", "Cu", "Cu", "Cu", "Cu", "Cu", "As", "Sc", "Sc", "Sc", "Sc", "Sc", "Sc", "Sc", "As", "As", "As", "As", "As", "Sc", "Al", "Al", "Al", "Al", "Al", "As", "As", "As", "As", "As", "Al", "Al", "Al", "Al", "Al", "As", "As", "As", "As", "As", "Al", "Al", "Al", "Al", "Al", "As", "As", "As", "As", "As", "Al", "Al", "Al", "Al", "Al", "As", "As", "As", "As", "As", "Al", "Al", "Al", "Al", "Al", "As", "As", "As", "As", "As", "Al", "Al", "Al", "Al", "Al", "As", "As", "As", "As", "As", "Al", "Al", "Al", "Al", "Al", "As", "As", "As", "As", "As", "Al", "Al", "Al", "Al", "Al", "Sc", "As", "As", "As", "As", "As", "Sc", "Sc", "Sc", "Sc", "Sc", "Sc", "Sc", "Sc", "Cu", "Cu", "Cu", "Cu", "Cu", "Cu", "Cu", "Cu", "Sc", "Sc", "Sc", "Sc", "Sc", "Sc", "Sc", "Sc", "Cu", "Cu", "Cu", "Cu", "Cu", "Cu", "Cu", "Cu", "Sc", "Sc", "Sc", "Sc", "Sc", "Sc", "Sc", "Sc", "Cu", "Cu", "Cu", "Cu", "Cu", "Cu", "Cu", "Cu", "Sc", "Sc", "Sc", "Sc", "Sc", "Sc", "Sc", "Sc"], "cartesian_positions_angstrom": [[-5.597, 3.815, -15.021], [1.14, 3.391, -15.04], [-2.362, 2.098, -14.907], [-2.942, 4.844, -14.889], [2.742, 6.748, -14.931], [-0.904, 9.243, -14.756], [-4.16, 8.221, -14.901], [0.162, 5.946, -14.82], [-0.52, 0.66, -13.463], [-3.099, 10.391, -13.398], [-6.001, 5.687, -13.194], [-3.941, 3.34, -12.887], [-0.875, 3.59, -13.258], [-2.368, 6.978, -13.136], [2.04, 4.82, -12.961], [1.002, 8.065, -13.098], [-1.103, 9.202, -12.046], [-0.099, 5.954, -11.634], [-3.938, 5.687, -11.358], [0.56, 2.743, -11.172], [-4.286, 9.608, -11.09], [-0.115, 0.213, -10.748], [-2.019, 2.576, -10.624], [-1.956, 5.985, -9.96], [-2.152, 9.818, -9.971], [-5.686, 6.138, -9.748], [1.703, 5.961, -9.852], [1.97, 8.202, -8.751], [-1.982, 3.983, -8.554], [-6.073, 3.935, -8.619], [-1.986, 7.946, -8.453], [-5.99, 8.078, -8.294], [3.936, 8.02, -7.172], [-4.004, 3.994, -7.164], [0.058, 8.052, -7.137], [-0.038, 3.973, -7.04], [-3.959, 8.055, -6.986], [0.004, 10.042, -5.701], [-4.021, 5.979, -5.687], [-4.003, 10.088, -5.659], [-0.014, 1.957, -5.676], [0.013, 6.04, -5.694], [2.007, 6.021, -4.257], [-2.007, 2.007, -4.257], [-2.007, 6.021, -4.257], [-2.007, 10.034, -4.257], [-6.021, 6.021, -4.257], [2.007, 8.028, -2.838], [-2.007, 4.014, -2.838], [-2.007, 8.028, -2.838], [-6.021, 4.014, -2.838], [2.007, 4.014, -2.838], [-4.014, 8.028, -1.419], [4.014, 8.028, -1.419], [0.0, 4.014, -1.419], [0.0, 8.028, -1.419], [-4.014, 4.014, -1.419], [-4.014, 10.034, 0.0], [0.0, 2.007, 0.0], [0.0, 6.021, 0.0], [-4.014, 2.007, 0.0], [-4.014, 6.021, 0.0], [-2.007, 6.021, 1.419], [-2.007, 10.034, 1.419], [-6.021, 6.021, 1.419], [2.007, 6.021, 1.419], [-2.007, 2.007, 1.419], [-2.007, 8.028, 2.838], [-6.021, 4.014, 2.838], [2.007, 4.014, 2.838], [2.007, 8.028, 2.838], [-2.007, 4.014, 2.838], [0.0, 4.014, 4.257], [0.0, 8.028, 4.257], [-4.014, 4.014, 4.257], [-4.014, 8.028, 4.257], [0.0, 0.0, 4.257], [0.051, 6.014, 5.667], [-4.022, 2.011, 5.675], [-3.98, 6.03, 5.67], [-4.044, 10.02, 5.709], [-0.057, 2.015, 5.655], [-6.048, 6.036, 7.007], [-2.013, 9.983, 7.1], [-1.934, 6.025, 7.103], [-2.041, 1.995, 7.144], [1.99, 6.045, 7.201], [-6.222, 4.04, 8.394], [-1.935, 4.012, 8.478], [-5.894, 7.956, 8.532], [-1.775, 8.03, 8.569], [1.879, 8.05, 8.634], [-4.15, 4.621, 9.419], [-3.788, 7.221, 9.65], [-0.11, 0.225, 9.931], [0.035, 8.038, 10.412], [1.41, 3.425, 10.804], [-1.798, 4.887, 11.013], [-0.761, 2.206, 11.378], [0.793, 5.786, 11.423], [-4.332, 3.967, 11.804], [-3.709, 10.798, 11.835], [-2.753, 7.415, 11.943], [-1.508, 9.762, 12.826], [-4.892, 8.738, 13.038], [-6.715, 4.97, 13.053], [2.198, 7.814, 13.036], [-2.573, 2.701, 13.383], [0.293, 3.846, 13.43], [-0.647, 6.805, 13.444], [-3.711, 5.7, 13.714], [-3.515, 10.724, 14.674], [-2.696, 8.086, 14.759], [0.186, 8.9, 14.944], [-4.867, 3.524, 14.888], [-1.594, 4.726, 14.974], [-5.809, 6.857, 15.014], [-0.625, 1.857, 15.079], [1.282, 5.712, 15.09], [-2.746, 2.837, 16.6], [2.309, 7.81, 16.373], [-6.681, 4.768, 16.482], [-1.756, 9.776, 16.595], [-0.779, 6.804, 16.594], [0.27, 3.811, 16.719], [-4.682, 8.804, 16.505], [-3.708, 5.816, 16.682], [-1.765, 4.82, 18.36], [-0.722, 1.693, 18.083], [-5.728, 6.797, 18.155], [-4.751, 3.786, 18.233], [0.341, 8.788, 18.084], [1.356, 5.894, 18.053], [-3.779, 10.858, 18.21], [-2.751, 7.783, 18.382], [-2.714, 2.735, 19.882], [2.298, 7.822, 19.843], [-6.779, 4.817, 19.87], [-1.73, 9.829, 19.853], [-0.649, 6.814, 19.865], [0.282, 3.783, 19.87], [-4.806, 8.845, 19.854], [-3.788, 5.787, 19.868], [-1.822, 4.848, 21.414], [-0.752, 1.618, 21.667], [-5.662, 6.712, 21.579], [-4.723, 3.904, 21.537], [0.493, 8.675, 21.686], [1.369, 6.035, 21.696], [-3.835, 10.913, 21.585], [-2.772, 7.73, 21.344], [-2.73, 2.844, 23.115], [2.354, 7.815, 23.534], [-6.66, 4.806, 23.244], [-1.668, 9.771, 22.941], [-0.818, 6.774, 23.13], [0.282, 3.832, 22.917], [-4.703, 8.765, 23.073], [-3.712, 5.829, 23.315]]}}, {"contact_face": "(111)", "contact_strains_percent": [5.2, 1.3], "area_angstrom2": 96.7, "formula": "Al48As54Cu30Sc36", "electron_barrier_eV": 0.49, "hole_barrier_eV": 1.5, "interface_energy_J_per_m2": -0.17, "rough_electron_barriers_at_the_semiconductors_upper_and_lower_faces_from_the_field_in_its_middle_eV": [0.92, 0.06], "k_mesh": [4, 2, 1], "largest_force_eV_per_angstrom": 0.078, "relaxation_settled": true, "thickest_mixed_layer_angstrom": 1.5, "contact_atoms": 66, "contact_atoms_over_3.6_angstrom_from_the_semiconductors": 36, "structure_from_the_learned_potential": {"lattice_angstrom": [[-8.028, 0.0, 0.0], [-4.014, -12.041, 0.0], [-0.239, 2.482, 36.198]], "species": ["Cu", "Cu", "Cu", "Cu", "Cu", "Sc", "Sc", "Sc", "Sc", "Sc", "Cu", "Cu", "Cu", "Cu", "Cu", "Sc", "Sc", "Sc", "Sc", "Sc", "As", "As", "As", "As", "As", "As", "Al", "Al", "Al", "Al", "Al", "Al", "As", "As", "As", "As", "As", "As", "Al", "Al", "Al", "Al", "Al", "Al", "As", "As", "As", "As", "As", "As", "Al", "Al", "Al", "Al", "Al", "Al", "As", "As", "As", "As", "As", "As", "Al", "Al", "Al", "Al", "Al", "Al", "As", "As", "As", "As", "As", "As", "Al", "Al", "Al", "Al", "Al", "Al", "As", "As", "As", "As", "As", "As", "Al", "Al", "Al", "Al", "Al", "Al", "As", "As", "As", "As", "As", "As", "Al", "Al", "Al", "Al", "Al", "Al", "As", "As", "As", "As", "As", "As", "Al", "Al", "Al", "Al", "Al", "Sc", "As", "As", "Al", "As", "As", "As", "As", "Sc", "Sc", "Sc", "Sc", "Sc", "Cu", "Cu", "Cu", "Cu", "Cu", "Sc", "Sc", "Sc", "Sc", "Sc", "Cu", "Cu", "Cu", "Cu", "Cu", "Sc", "Sc", "Sc", "Sc", "Sc", "Cu", "Cu", "Cu", "Cu", "Cu", "Sc", "Sc", "Sc", "Sc", "Sc", "Cu", "Cu", "Cu", "Cu", "Cu", "Sc", "Sc", "Sc", "Sc", "Sc"], "cartesian_positions_angstrom": [[-2.344, -5.984, -15.577], [-10.288, -11.05, -15.069], [-6.025, -3.605, -15.024], [-2.252, -0.829, -15.045], [-5.968, -8.338, -15.051], [-7.4, -5.99, -14.411], [-7.598, -1.331, -14.426], [-3.311, -3.322, -14.386], [-7.599, -10.57, -14.405], [-3.26, -8.564, -14.318], [-4.649, -5.975, -13.811], [-4.62, -1.117, -13.775], [-4.645, -10.77, -13.775], [-8.495, -3.653, -13.382], [-8.53, -8.225, -13.3], [-2.098, -5.886, -12.996], [-5.874, -3.937, -12.307], [-5.866, -8.107, -12.322], [-2.104, -0.249, -12.219], [-10.149, -11.734, -12.214], [-7.923, -1.956, -11.58], [-7.936, -10.045, -11.569], [-7.868, -6.046, -11.543], [-4.074, -2.04, -11.514], [-4.103, -10.004, -11.471], [-4.163, -6.06, -11.344], [-1.964, -2.15, -10.029], [-10.003, -9.886, -10.012], [-10.011, -6.038, -10.001], [-6.013, -1.952, -9.914], [-6.042, -10.081, -9.887], [-6.068, -6.027, -9.812], [-10.025, -11.944, -8.591], [-2.005, -0.104, -8.589], [-1.988, -4.068, -8.558], [-10.019, -7.982, -8.536], [-6.043, -3.971, -8.506], [-6.046, -8.068, -8.483], [-12.036, -12.034, -7.13], [-4.009, -0.014, -7.124], [-4.002, -4.012, -7.104], [-4.007, -8.027, -7.088], [-8.043, -4.0, -7.07], [-8.044, -8.037, -7.053], [-8.029, -6.015, -5.689], [-8.028, -1.987, -5.702], [-4.013, -6.016, -5.704], [-4.014, -2.01, -5.709], [-8.028, -10.06, -5.7], [-4.014, -10.041, -5.709], [-6.021, -10.034, -4.257], [-6.021, -6.021, -4.257], [-10.034, -10.034, -4.257], [-2.007, -6.021, -4.257], [-2.007, -2.007, -4.257], [-6.021, -2.007, -4.257], [-6.021, -8.028, -2.838], [-6.021, -4.014, -2.838], [-10.034, -8.028, -2.838], [-2.007, -4.014, -2.838], [-2.007, 0.0, -2.838], [-6.021, 0.0, -2.838], [-4.014, -12.041, -1.419], [-4.014, -8.028, -1.419], [-8.028, -12.041, -1.419], [-8.028, -8.028, -1.419], [-8.028, -4.014, -1.419], [-4.014, -4.014, -1.419], [-4.014, -10.034, 0.0], [-4.014, -6.021, 0.0], [-8.028, -10.034, 0.0], [-8.028, -6.021, 0.0], [-8.028, -2.007, 0.0], [-4.014, -2.007, 0.0], [-6.021, -2.007, 1.419], [-10.034, -10.034, 1.419], [-2.007, -2.007, 1.419], [-6.021, -10.034, 1.419], [-6.021, -6.021, 1.419], [-2.007, -6.021, 1.419], [-10.034, -12.041, 2.838], [-10.034, -8.028, 2.838], [-6.021, -12.041, 2.838], [-6.021, -8.028, 2.838], [-6.021, -4.014, 2.838], [-2.007, -4.014, 2.838], [-4.014, -4.014, 4.257], [-8.028, -12.041, 4.257], [-8.028, -4.014, 4.257], [-4.014, -12.041, 4.257], [-4.014, -8.028, 4.257], [-8.028, -8.028, 4.257], [-3.958, -2.022, 5.664], [-8.004, -10.034, 5.678], [-8.024, -2.011, 5.683], [-4.023, -10.034, 5.695], [-4.023, -6.01, 5.725], [-8.093, -6.014, 5.677], [-6.095, -6.035, 7.051], [-5.978, -1.995, 7.037], [-10.021, -10.092, 7.066], [-6.019, -10.121, 7.132], [-1.982, -1.924, 7.14], [-2.015, -5.968, 7.177], [-5.793, -0.03, 8.456], [-10.105, -8.056, 8.51], [-6.103, -4.048, 8.465], [-6.185, -8.031, 8.499], [-1.915, -3.917, 8.662], [-5.99, -12.035, 8.65], [-7.829, -0.571, 9.722], [-4.156, -7.85, 9.788], [-4.079, -4.058, 9.785], [-8.151, -8.043, 9.996], [-7.871, -3.271, 10.04], [-4.001, -0.408, 10.439], [-3.939, -5.966, 11.328], [-8.528, -9.976, 11.545], [-10.822, -11.055, 11.694], [-4.585, -9.323, 11.708], [-4.737, -2.672, 11.795], [-8.334, -6.434, 11.874], [-1.76, -1.19, 11.952], [-6.255, -4.987, 12.255], [-2.095, -3.904, 12.211], [-7.116, -1.674, 12.334], [-10.43, -7.986, 12.46], [-6.323, -10.835, 12.845], [-3.682, -1.204, 13.555], [-7.924, -8.501, 13.624], [-3.719, -5.759, 13.801], [-3.768, -10.45, 13.886], [-7.824, -3.59, 13.978], [-9.149, -10.853, 14.344], [-5.138, -8.107, 14.386], [-8.864, -6.029, 14.569], [-4.932, -3.337, 14.577], [-1.153, -1.165, 14.683], [-2.255, -3.73, 15.099], [-10.409, -8.413, 15.196], [-6.186, -5.628, 15.227], [-6.474, -1.109, 15.36], [-6.205, -10.53, 15.502], [-7.758, -8.428, 16.332], [-3.654, -5.976, 16.358], [-7.625, -3.473, 16.445], [-3.769, -0.91, 16.355], [-3.673, -10.673, 16.426], [-9.041, -5.855, 17.32], [-5.012, -3.524, 17.233], [-1.022, -0.993, 17.372], [-9.084, -10.65, 17.183], [-5.098, -8.44, 17.165], [-6.358, -10.773, 18.315], [-10.367, -8.212, 18.241], [-6.376, -5.968, 18.095], [-2.369, -3.435, 17.936], [-6.38, -1.044, 18.211], [-7.698, -8.32, 19.067], [-3.645, -5.711, 19.113], [-7.789, -3.523, 19.066], [-3.657, -1.241, 19.084], [-3.693, -10.648, 19.095], [-0.993, -1.241, 20.054], [-9.082, -10.683, 19.905], [-5.04, -8.248, 19.901], [-9.017, -5.766, 20.023], [-5.113, -3.504, 19.882]]}, "structure_relaxed_in_r2scan": {"lattice_angstrom": [[-8.028, 0.0, 0.0], [-4.014, -12.041, 0.0], [-0.259, 2.474, 36.171]], "species": ["Cu", "Cu", "Cu", "Cu", "Cu", "Sc", "Sc", "Sc", "Sc", "Sc", "Cu", "Cu", "Cu", "Cu", "Cu", "Sc", "Sc", "Sc", "Sc", "Sc", "As", "As", "As", "As", "As", "As", "Al", "Al", "Al", "Al", "Al", "Al", "As", "As", "As", "As", "As", "As", "Al", "Al", "Al", "Al", "Al", "Al", "As", "As", "As", "As", "As", "As", "Al", "Al", "Al", "Al", "Al", "Al", "As", "As", "As", "As", "As", "As", "Al", "Al", "Al", "Al", "Al", "Al", "As", "As", "As", "As", "As", "As", "Al", "Al", "Al", "Al", "Al", "Al", "As", "As", "As", "As", "As", "As", "Al", "Al", "Al", "Al", "Al", "Al", "As", "As", "As", "As", "As", "As", "Al", "Al", "Al", "Al", "Al", "Al", "As", "As", "As", "As", "As", "As", "Al", "Al", "Al", "Al", "Al", "Sc", "As", "As", "Al", "As", "As", "As", "As", "Sc", "Sc", "Sc", "Sc", "Sc", "Cu", "Cu", "Cu", "Cu", "Cu", "Sc", "Sc", "Sc", "Sc", "Sc", "Cu", "Cu", "Cu", "Cu", "Cu", "Sc", "Sc", "Sc", "Sc", "Sc", "Cu", "Cu", "Cu", "Cu", "Cu", "Sc", "Sc", "Sc", "Sc", "Sc", "Cu", "Cu", "Cu", "Cu", "Cu", "Sc", "Sc", "Sc", "Sc", "Sc"], "cartesian_positions_angstrom": [[-2.345, -5.968, -15.556], [-10.297, -11.096, -14.994], [-5.999, -3.565, -14.972], [-2.273, -0.812, -14.991], [-5.945, -8.359, -15.02], [-7.381, -5.99, -14.422], [-7.601, -1.322, -14.435], [-3.285, -3.373, -14.392], [-7.592, -10.598, -14.423], [-3.252, -8.531, -14.4], [-4.651, -5.99, -13.748], [-4.66, -1.17, -13.754], [-4.681, -10.733, -13.764], [-8.525, -3.648, -13.422], [-8.535, -8.266, -13.371], [-2.062, -5.926, -12.976], [-5.91, -3.962, -12.321], [-5.893, -8.088, -12.352], [-2.112, -0.265, -12.23], [-10.166, -11.716, -12.227], [-7.931, -1.976, -11.577], [-7.936, -10.033, -11.572], [-7.831, -6.047, -11.531], [-4.082, -2.061, -11.494], [-4.108, -9.975, -11.455], [-4.162, -6.044, -11.324], [-1.972, -2.144, -10.018], [-10.003, -9.881, -10.002], [-9.995, -6.032, -10.003], [-6.016, -1.949, -9.919], [-6.043, -10.075, -9.893], [-6.056, -6.026, -9.813], [-10.03, -11.947, -8.58], [-2.009, -0.091, -8.576], [-1.981, -4.062, -8.545], [-10.011, -7.976, -8.522], [-6.036, -3.966, -8.493], [-6.041, -8.067, -8.469], [-12.04, -12.032, -7.142], [-4.013, -0.01, -7.136], [-4.002, -4.009, -7.113], [-4.006, -8.03, -7.097], [-8.032, -3.997, -7.077], [-8.034, -8.038, -7.059], [-8.029, -6.014, -5.675], [-8.028, -1.982, -5.688], [-4.011, -6.016, -5.692], [-4.013, -2.004, -5.695], [-8.028, -10.06, -5.684], [-4.012, -10.041, -5.693], [-6.021, -10.034, -4.257], [-6.021, -6.021, -4.257], [-10.034, -10.034, -4.257], [-2.007, -6.021, -4.257], [-2.007, -2.007, -4.257], [-6.021, -2.007, -4.257], [-6.021, -8.028, -2.838], [-6.021, -4.014, -2.838], [-10.034, -8.028, -2.838], [-2.007, -4.014, -2.838], [-2.007, 0.0, -2.838], [-6.021, 0.0, -2.838], [-4.014, -12.041, -1.419], [-4.014, -8.028, -1.419], [-8.028, -12.041, -1.419], [-8.028, -8.028, -1.419], [-8.028, -4.014, -1.419], [-4.014, -4.014, -1.419], [-4.014, -10.034, 0.0], [-4.014, -6.021, 0.0], [-8.028, -10.034, 0.0], [-8.028, -6.021, 0.0], [-8.028, -2.007, 0.0], [-4.014, -2.007, 0.0], [-6.021, -2.007, 1.419], [-10.034, -10.034, 1.419], [-2.007, -2.007, 1.419], [-6.021, -10.034, 1.419], [-6.021, -6.021, 1.419], [-2.007, -6.021, 1.419], [-10.034, -12.041, 2.838], [-10.034, -8.028, 2.838], [-6.021, -12.041, 2.838], [-6.021, -8.028, 2.838], [-6.021, -4.014, 2.838], [-2.007, -4.014, 2.838], [-4.014, -4.014, 4.257], [-8.028, -12.041, 4.257], [-8.028, -4.014, 4.257], [-4.014, -12.041, 4.257], [-4.014, -8.028, 4.257], [-8.028, -8.028, 4.257], [-3.956, -2.019, 5.644], [-8.011, -10.027, 5.663], [-8.021, -2.009, 5.669], [-4.03, -10.03, 5.682], [-4.024, -6.015, 5.708], [-8.097, -6.014, 5.665], [-6.096, -6.03, 7.061], [-5.97, -1.995, 7.037], [-10.025, -10.074, 7.071], [-6.03, -10.104, 7.142], [-1.984, -1.93, 7.138], [-2.021, -5.961, 7.186], [-5.81, -0.021, 8.428], [-10.121, -8.047, 8.51], [-6.071, -4.032, 8.45], [-6.201, -8.023, 8.506], [-1.908, -3.912, 8.64], [-5.988, -12.037, 8.621], [-7.833, -0.58, 9.727], [-4.171, -7.834, 9.814], [-4.065, -4.055, 9.811], [-8.176, -8.046, 10.018], [-7.868, -3.3, 10.035], [-4.003, -0.398, 10.449], [-3.93, -5.948, 11.337], [-8.543, -10.002, 11.55], [-10.821, -11.066, 11.72], [-4.584, -9.374, 11.654], [-4.738, -2.645, 11.777], [-8.346, -6.461, 11.889], [-1.753, -1.172, 11.919], [-6.288, -4.972, 12.276], [-2.029, -3.909, 12.243], [-7.155, -1.693, 12.312], [-10.457, -8.023, 12.508], [-6.331, -10.831, 12.867], [-3.654, -1.224, 13.541], [-7.95, -8.51, 13.639], [-3.714, -5.784, 13.816], [-3.787, -10.444, 13.879], [-7.8, -3.584, 13.988], [-9.153, -10.813, 14.378], [-5.151, -8.139, 14.442], [-8.875, -6.047, 14.58], [-4.895, -3.339, 14.57], [-1.176, -1.166, 14.676], [-2.227, -3.766, 15.061], [-10.432, -8.459, 15.174], [-6.159, -5.58, 15.186], [-6.514, -1.143, 15.338], [-6.195, -10.516, 15.513], [-7.768, -8.409, 16.348], [-3.674, -5.993, 16.358], [-7.63, -3.478, 16.405], [-3.788, -0.894, 16.332], [-3.681, -10.684, 16.405], [-9.078, -5.789, 17.329], [-5.029, -3.558, 17.234], [-1.013, -1.0, 17.355], [-9.097, -10.599, 17.198], [-5.117, -8.514, 17.179], [-6.377, -10.792, 18.301], [-10.363, -8.218, 18.259], [-6.39, -5.956, 18.081], [-2.363, -3.416, 17.921], [-6.374, -1.062, 18.166], [-7.666, -8.397, 19.049], [-3.626, -5.644, 19.066], [-7.768, -3.536, 19.007], [-3.628, -1.262, 19.063], [-3.684, -10.658, 19.065], [-0.968, -1.252, 20.032], [-9.098, -10.72, 19.905], [-5.037, -8.257, 19.881], [-9.0, -5.779, 20.007], [-5.107, -3.476, 19.906]]}}], "notes_on_the_results": {"notes": ["in cells 1 and 2 the two interfaces together are rich in the semiconductor's anions, as the search could choose among a face's endings and add atoms; a real contact with fewer to draw on could have another barrier", "in 1 of its 2 cells the two crystals have mixed, so the interface isn't abrupt: the barrier there is that of the mixed layer found, and not of the contact's own crystal and face, and the interface energy includes the heat of that reaction, as far as this thin cell and short search let it go", "the search could add or remove atoms at the chemical potentials given, as if from a reservoir, and the interface energy includes what that gained; had the two crystals been their only source, with pure elements left over, the same cells would give 0.38 J/m², or less if those elements reacted in turn"]}, "run_times": ["structure search with the learned potential PET-MAD, 2 runs (159 to 168 atoms): 697 to 821 s each on 16 vCPUs (AMD EPYC).", "r²SCAN relaxation in our DFT code, 2 runs (159 to 168 atoms): 190 to 219 s each on 16 vCPUs (AMD EPYC).", "r²SCAN single point in our DFT code (159 atoms): 472 s on 60 vCPUs (AMD EPYC).", "r²SCAN single point in our DFT code (168 atoms): 138 s on 16 vCPUs (AMD EPYC)."]}